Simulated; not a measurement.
{"formula": "Ag2HgSnS4", "space_group": "Pmn2_1", "property": "quasiparticle band gap", "method": {"name": "G₀W₀ from r²SCAN with the DFT code's correction for the incomplete basis, without phonons or spin–orbit coupling, but for the values that name the coupling", "program": "The DFT code, with the basis correction from", "known_error": "In our tests on 29 compounds of Ag, G₀W₀ from r²SCAN with the basis correction and the self-energy's diagonal alone missed 16 measured band gaps by 0.2 eV on average (by 7% in the median) and by 0.4 at worst, and was too wide in 4 and too narrow in 12. It lay from 0.27 eV below to 0.70 eV above the 13 measured optical gaps, which excitons can lower, and differed from them by 9% in the median. Spin–orbit coupling was included in those tests."}, "notes": ["For the gap with spin–orbit coupling, each band edge is moved as the coupling moves it in r²SCAN."], "values": {"band_gap_eV": 1.12, "gap_type": "direct", "valence_top_at": "Γ", "conduction_bottom_at": "Γ", "least_direct_gap_eV": 1.12, "numerical_error_eV": 0.26, "quasiparticle_weight_at_valence_top": 0.71, "quasiparticle_weight_at_conduction_bottom": 0.75, "gap_between_the_same_states_in_r²SCAN_eV": 0.39, "gap_between_the_same_states_with_bare_exchange_eV": 6.6, "band_gap_with_spin_orbit_eV": 1.11, "least_direct_gap_with_spin_orbit_eV": 1.11}, "measured": ["Measured: band gap 1.32 eV (wurtzite-stannite)."], "structure": {"cell": {"a": 8.003, "b": 7.174, "c": 6.772}, "sites": [["Ag", "4b", 0.2545, 0.1692, 0], ["Hg", "2a", 0, 0.647, 0.0154], ["Sn", "2a", 0, 0.3323, 0.5142], ["S", "2a", 0, 0.3208, 0.158], ["S", "2a", 0, 0.6474, 0.6361], ["S", "4b", 0.243, 0.1636, 0.6296]], "relaxed_in": "r²SCAN+rVV10", "starting_structure": "a calculated one from the Materials Project"}, "ground_state": {"method": "r²SCAN+rVV10", "program": "dft", "energy_above_hull_meV_per_atom": 17, "band_gap_eV": 0.35, "band_gap_with_spin_orbit_eV": 0.34, "magnetic_order": "none"}, "notes_on_the_results": {"notes": ["G₀W₀ starts from r²SCAN without rVV10, whose gap on this structure is 0.39 eV.", "On 64 k-points, with the screening and the empty bands cut off at 100 eV, G₀W₀'s gap is an unconverged 0.76 eV between the final edge states. Extrapolating the mesh, from 32 and 64 points, changes that by +0.07 eV. The DFT code's own correction for the incomplete basis, taken from two further runs on 32 k-points, one without it and one with it and with the program's own choice of bands and screening cutoff, changes it by +0.29 eV. The numerical error is about ±0.26 eV, mostly from the basis. The basis's share of that error isn't measured for this crystal, but is taken as 40% of the correction, and at least 0.25 eV.", "The compact d levels of Ag converge very slowly with the basis in GW, so where they form a band edge, the gap rests on the DFT code's correction for that basis, and may be off by a few tenths of an eV.", "Spin–orbit coupling changes r²SCAN's gap by under 0.02 eV.", "With the coupling, r²SCAN's least direct gap is 0.37 eV. Its bands are taken not to be inverted, since the states on the gap's two sides don't exchange their weights on the elements.", "As is usual, this G₀W₀ takes only the self-energy's diagonal, and linearises the quasiparticle equation. The weights Z are from the runs without the basis correction.", "The DFT code gives the quasiparticle levels and their correction for the basis, and our own scripts extrapolate them in k-points and interpolate them onto a denser mesh of k-points."]}, "run_times": {"this_property": ["G₀W₀@r²SCAN quasiparticle energies with their ground state, 2 runs (16 atoms, 979 bands, 100 eV screening cutoff): 49 s (16 k-points) and 86 s (32 k-points) on 16 vCPUs (AMD EPYC).", "G₀W₀@r²SCAN quasiparticle energies with their ground state (16 atoms, 64 k-points, 979 bands, 100 eV screening cutoff): 2.4 min on 60 vCPUs (Intel Xeon).", "r²SCAN+rVV10 single point with band energies (16 atoms, 72 k-points, bands at 7 k-points): 3 s on one H100 GPU.", "r²SCAN+rVV10 single point with band energies (16 atoms, 72 k-points, bands at 11 k-points): 8 s on 16 vCPUs (AMD EPYC).", "r²SCAN+rVV10 single point with band energies (16 atoms, 72 k-points, bands at 1 k-point): 26 s on 4 vCPUs (Intel Xeon 6975P-C).", "G₀W₀@r²SCAN quasiparticle energies without the basis correction, with their ground state (16 atoms, 32 k-points, 979 bands, 100 eV screening cutoff): 4.6 min on 4 vCPUs (Intel Xeon).", "G₀W₀@r²SCAN quasiparticle energies with the basis correction, with their ground state (16 atoms, 32 k-points, 583 bands, 100 eV screening cutoff): 5.1 min on 4 vCPUs (Intel Xeon).", "r²SCAN single point, 2 runs (16 atoms): 19 s (36 k-points) and 35 s (96 k-points) on 4 vCPUs (AMD EPYC).", "r²SCAN single point with band energies (16 atoms, 72 k-points, bands at 93 k-points): 33 s on 16 vCPUs (AMD EPYC).", "r²SCAN single point with band energies (16 atoms, 72 k-points, bands at 4 k-points): 27 s on 4 vCPUs (AMD EPYC).", "r²SCAN+SOC single point with band energies, 2 runs (16 atoms, 48 k-points): 20 s (bands at 9 k-points) and 49 s (with a search for the band edges over many further k-points) on 16 vCPUs.", "r²SCAN single point with band energies, 2 runs (16 atoms): 23 s (72 k-points, bands at 1 k-point) and 26 s (48 k-points, bands at 9 k-points) on 4 vCPUs (Intel Xeon 6975P-C).", "Together these used 4.3 vCPU-hours and 3 s of an H100."]}}